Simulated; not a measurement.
{"formula": "Cs2KMnF6", "space_group": "Fm-3m", "property": "relaxed structure and ground state", "method": {"name": "PBE", "program": "dft", "in_general": "The crystal is relaxed with density functional theory in a plane-wave PAW code, using PBE, a GGA functional, with spin. DFT starts from a learned potential's guess (PET-MAD or PET-OMat) where that lies near the starting structure, and from the starting structure too where the guess goes far. A few collinear magnetic orders are tried wherever a moment survives, and the relaxation keeps the starting symmetry unless such an order lowers it. All this is at 0 K, for perfectly ordered crystals, without zero-point energy, spin–orbit coupling, a Hubbard U or long-range dispersion forces."}, "caution": "Some of these results are doubtful; see the notes after them.", "values": {"volume_Å3_per_atom": 19.48, "density_g_per_cm3": 4.04, "formation_energy_eV_per_atom": -2.712, "band_gap_eV": 0.4, "least_direct_gap_eV": 0.46, "magnetic_order": "ferromagnetic", "net_spin_moment_μB_per_formula_unit": 4.0, "largest_atomic_spin_moment_μB": 3.17}, "structure": {"cell": {"a": 9.202}, "sites": [["Cs", "8c", 0.25, 0.25, 0.25], ["K", "4a", 0, 0, 0], ["Mn", "4b", 0.5, 0.5, 0.5], ["F", "24e", 0.2859, 0, 0]], "relaxed_in": "PBE", "starting_structure": "a calculated one from the Materials Project", "before_relaxation": {"space_group": "Fm-3m", "cell": {"a": 9.218}, "sites": [["Cs", "8c", 0.25, 0.25, 0.25], ["K", "4a", 0, 0, 0], ["Mn", "4b", 0.5, 0.5, 0.5], ["F", "24e", 0.2842, 0, 0]]}}, "notes_on_the_results": {"notes": ["Relaxed Cs₂KMnF₆: space group Fm-3m, 10 atoms in the primitive cell, 19.48 Å³ per atom, 4.04 g/cm³", "Neighbours: Cs has 12 F at 3.27 Å [distorted CsF₁₂ cuboctahedron]. K has 6 F at 2.63 Å [KF₆ octahedron]. Mn has 6 F at 1.97 Å [MnF₆ octahedron]. F has 1 Mn at 1.97 Å, 1 K at 2.63 Å and 4 Cs at 3.27 Å. The shortest Cs–K distance is 3.98 Å and Cs–Mn 3.98 Å.", "Formation energy: −2.712 eV per atom, from bcc Cs (space group Im-3m), bcc K (space group Im-3m), α-Mn (space group I-43m, taken as ferrimagnetic, unlike the real metal) and F₂ molecules.", "Magnetism: undecided, since the lowest states are too close to rank with confidence. One has opposed spins and no net moment, and the results here are for another, which is ferromagnetic, with a net moment of 4.00 μB per formula unit (μ₀M = 0.240 T). The moments within atomic spheres, whose radii are about 0.4 of each atom's shortest bond and so grow with it, are Mn 3.17; F 0.05 and 0.02 μB.", "This is the lowest state found from ten collinear starts. On one structure close to the final one, rougher runs with fewer k-points give the states these energies in meV per Mn, by the share of Mn–Mn pairs that are opposed: half at 6.47 Å, 0.0; parallel, 0; all at 6.47 Å, +0.2. With each relaxed and with the full k-points, the best other state lies within 0.1 meV per Mn of it. In the rougher runs, an opposed order at +0.2 meV per Mn has a gap in PBE that is 0.05 eV wider than parallel spins'.", "The starting symmetry leaves electrons in a partly filled degenerate level, so strains that split it were tried too, and led to this state.", "Parallel spins gain 123 meV per Mn on leaving the crystal's symmetry, under which the electrons share a degenerate level's orbitals equally. That comes from filling some of those orbitals rather than others, together with the distortion, and mostly from the filling if the atoms hardly move.", "That distortion strains the crystal by up to 2.4% and shifts atoms by up to 0.07 Å, which is averaged out in the structure above. Before that averaging, Mn has 6 F (2 at 1.85 and 4 at 2.03 Å).", "Band gap (PBE): 0.40 eV, indirect, from L to X. Both edges belong to the majority spin. The least direct gap within one spin is 0.46 eV, at X."]}, "run_times": {"this_calculation": ["The learned potential PET-OMat, first guess at the structure, which DFT may not use (10 atoms): 10 s on 4 vCPUs (Intel Xeon).", "PBE single point, 16 runs (spin-polarised): from 3 s (10 atoms, 4×4×4 k-mesh) to 11 s (20 atoms, 32 k-points, light settings) on 4 vCPUs, summing to 96 s.", "PBE single point (20 atoms, 108 k-points, spin-polarised): 6 s on 16 vCPUs (AMD EPYC).", "PBE relaxation (10 atoms, 6×6×6 k-mesh, spin-polarised, 5 steps): 8 s on 4 vCPUs (AMD EPYC).", "PBE relaxation (10 atoms, 192 k-points, spin-polarised, 10 steps): 10 s on 16 vCPUs (AMD EPYC).", "PBE single point with band energies, 2 runs (10 atoms, 192 k-points, spin-polarised): 11 s (bands at 21 k-points) and 12 s (bands at 71 k-points) on 4 vCPUs.", "Together these used 13 vCPU-minutes."]}}